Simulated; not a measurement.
{"formula": "Sr2BiFeO6", "space_group": "I4/m", "property": "magnetic ground state among collinear orders", "method": {"name": "r²SCAN+U (U = 2.5 eV on Fe)", "program": "dft", "known_error": "On oxides and halides with a U in our tests, it told rightly whether a magnet has a net moment or is an antiferromagnet in 158 of 184, missed measured ordered moments by 0.3 μB on average, and gave an order to 10 of 11 that really have none. Its competing phases and elements may have used one too. Put on one zero, their energies agreed within 0.13 meV per atom in nine of ten, but about one magnetic run in fifty ended in another state."}, "notes": ["The moments are spins alone, and a site's is that within a sphere whose radius is about 0.4 of its atom's shortest bond.", "A label such as O2 counts that element's sites, in the structure's order.", "The values with spin–orbit coupling rest on a further run, with no atom moved and the spins started along c. All the others leave it out.", "In our tests on oxides, the gap in r²SCAN with a U missed measured ones by 0.5 eV on average, and was about as often too wide as too narrow."], "caution": "Some of these results are doubtful; see the notes after them.", "structure": {"cell": {"a": 5.676, "c": 8.215}, "sites": [["Sr", "4d", 0, 0.5, 0.25], ["Bi", "2a", 0, 0, 0], ["Fe", "2b", 0, 0, 0.5], ["O", "4e", 0, 0, 0.255], ["O", "8h", 0.2039, 0.3076, 0]], "relaxed_in": "r²SCAN+U (U = 2.5 eV on Fe)", "starting_structure": "a calculated one from the Alexandria database"}, "values": {"magnetic_order": "antiferromagnetic", "kind_of_order_is_decided_in_this_method": true, "net_moment_μB_per_formula_unit": 0.0, "site_moments_μB": {"Fe": [3.94, -3.94], "O2": [0.06, -0.06]}, "with_spin_orbit": {"sizes_of_spin_moments_μB": {"Fe": 3.94}}, "without_it_on_the_same_k_points": {"sizes_of_spin_moments_μB": {"Fe": 3.94}}, "list_of_orders": [{"order": "the ground state's order (spins opposed in none of the Fe–Fe pairs at 5.67 Å and all at 5.75 Å)", "energy_meV_per_magnetic_atom": -89}, {"order": "spins opposed in all of the Fe–Fe pairs at 5.67 Å and half at 5.75 Å", "energy_meV_per_magnetic_atom": -87}, {"order": "spins opposed in half of the Fe–Fe pairs at 5.67 Å and 3/4 at 5.75 Å", "energy_meV_per_magnetic_atom": -86}, {"order": "spins opposed in half of the Fe–Fe pairs at 5.67 Å and half at 5.75 Å", "energy_meV_per_magnetic_atom": -57}, {"order": "parallel spins", "energy_meV_per_magnetic_atom": 0}]}, "ground_state": {"method": "r²SCAN+U", "program": "dft", "energy_above_hull_meV_per_atom": 6}, "notes_on_the_results": {"notes": ["By their coarse meshes of k-points, the list's energies can be several meV off.", "The crystal lies 6 meV per atom above another structure of this formula, one from Alexandria in space group P2_1/c.", "Spins are parallel out to 5.68 Å, and opposed in all of the Fe–Fe pairs at 5.74 Å and in none at 8.03 Å. The spins form alternating (001) layers, 4.1 Å apart.", "This is the lowest state found from six collinear starts. The list's distances and energies, per Fe, are from rougher runs with fewer k-points, on the structure relaxed from parallel spins. With the two compared states relaxed and with the full k-points, this state lies 93 meV per Fe below parallel spins. In rougher runs, whose k-points may differ, another magnetic order has nearly the lowest one's energy, and a gap in r²SCAN+U that is about 0.4 eV wider. The list leaves out the state without moments, which lies at +3122."]}}